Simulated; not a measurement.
{"formula": "K3TaSe2S2", "space_group": "Fmm2", "property": "relaxed structure and formation energy", "method": {"name": "r²SCAN+rVV10", "program": "dft"}, "notes": ["A learned potential took the relaxation's first steps, and DFT finished it. No distortion of lower symmetry was looked for, except any that an order of spins or orbitals brings, so the crystal may be unstable against one.", "The values with spin–orbit coupling rest on a further run, with no atom moved. All the others leave it out.", "The hull is built from a list of measured and predicted phases of these elements, in the same method. Most of those were relaxed by a learned potential and then loosely by DFT, which in a few left the potential's cell as it was.", "In our tests the cohesive energies of 22 transition metals missed by 0.4 eV per atom on average, and a compound carries its elements' errors in proportion.", "A label such as K1 counts that element's sites, in the structure's order.", "The formation energy is relative to bcc K, bcc Ta, trigonal Se and orthorhombic S₈.", "Our list of phases has no other structure of this formula, so none was compared.", "The gap in r²SCAN+rVV10 is typically 20 to 30% too narrow, by our tests."], "values": {"formation_energy_eV_per_atom": -1.387, "energy_above_hull_meV_per_atom": 8, "cohesive_energy_eV_per_atom": 4.22, "band_gap_eV": 2.57, "gap_is_direct": true, "least_direct_gap_eV": 2.57, "density_g_per_cm3": 3.59, "volume_Å3_per_atom": 30.11, "magnetic_order": "none", "formation_energy_with_spin_orbit_eV_per_atom": -1.386, "band_gap_with_spin_orbit_eV": 2.53, "least_direct_gap_with_spin_orbit_eV": 2.53, "dimensions_of_bonding": 3, "is_polar": true, "nearest_neighbours_Å": {"Ta–S": 2.26, "Ta–Se": 2.43, "K–S": 3.13}, "neighbours": {"K1": "4 S (2 at 3.19 and 2 at 3.51 Å), 4 Se (2 at 3.42 and 2 at 4.11 Å), 4 K at 3.97 Å and 2 Ta at 3.97 and 4.05 Å [KS₄Se₄ triangular dodecahedron]", "K2": "2 S at 3.13 Å and 4 Se at 3.35 Å", "Ta": "2 S at 2.26 Å and 2 Se at 2.43 Å [TaS₂Se₂ tetrahedron, angles 107 to 115°]", "Se": "1 Ta at 2.43 Å and 6 K (4 at 3.35, 1 at 3.42 and 1 at 4.11 Å)", "S": "1 Ta at 2.26 Å and 4 K (2 at 3.13, 1 at 3.19 and 1 at 3.51 Å)"}, "shortest_distances_of_other_pairs_Å": {"K–Ta": 3.96}, "lowest_mixture_of_other_formulas": [{"formula": "K3TaS4", "space_group": "Pnma", "share_of_atoms": 0.5, "formation_energy_eV_per_atom": -1.481, "structure_is_from": "the Materials Project"}, {"formula": "K3TaSe4", "space_group": "Cmc2_1", "share_of_atoms": 0.5, "formation_energy_eV_per_atom": -1.31, "structure_is_from": "our own calculations"}], "energy_above_that_mixture_meV_per_atom": 8}, "structure": {"cell": {"a": 10.091, "b": 11.909, "c": 8.018}, "sites": [["K", "4a", 0, 0, 0], ["K", "8b", 0.25, 0.25, 0.0916], ["Ta", "4a", 0, 0, 0.5047], ["Se", "8c", 0, 0.1721, 0.3414], ["S", "8d", 0.1798, 0, 0.6721]], "relaxed_in": "r²SCAN+rVV10", "before_relaxation": {"source": "a calculated one, made by putting other elements into a structure from the Materials Project or the Crystallography Open Database and relaxing it with the learned potential PET-OMat", "space_group": "Fmm2", "cell": {"a": 10.241, "b": 12.277, "c": 8.261}, "sites": [["K", "4a", 0, 0, 0], ["K", "8b", 0.25, 0.25, 0.1059], ["Ta", "4a", 0, 0, 0.5078], ["Se", "8c", 0, 0.1682, 0.3483], ["S", "8d", 0.1781, 0, 0.6713]]}}, "notes_on_the_results": {"notes": ["No moments survive from a start with parallel spins.", "The band gap is direct, at the zone-boundary point k = (0, 0, 1). Here k is in the reciprocal axes of the conventional cell."], "on_the_method": {"known_error": "On compounds with a large volume per atom in our tests, it missed measured formation enthalpies by 0.06 eV per atom and volumes by 1.7% on average. Its competing phases and elements may have used any of our builds. Put on one zero, their energies agreed within 0.13 meV per atom in nine of ten, but about one magnetic run in fifty ended in another state."}}, "run_times": {"relaxation_and_ground_state": ["The learned potential PET-MAD, first guess at the structure, which DFT may not use (8 atoms): 13 s on 4 vCPUs (AMD EPYC).", "r²SCAN+rVV10 single point, 3 runs (8 atoms): from 8 s (3×3×3 k-mesh) to 32 s (192 k-points) on 4 vCPUs (Intel Xeon), summing to 53 s.", "r²SCAN+rVV10 relaxation (8 atoms, 36 k-points, 6 steps): 26 s on 4 vCPUs (Intel Xeon).", "r²SCAN+rVV10 single point with band energies, 3 runs (8 atoms, 36 k-points): from 14 s (bands at 14 k-points) to 42 s (bands at 63 k-points) on 4 vCPUs (Intel Xeon), summing to 73 s.", "r²SCAN+rVV10+SOC single point with band energies (8 atoms, 3×3×3 k-mesh, bands at 11 k-points): 10 s on 16 vCPUs (Intel Xeon).", "Together these used 14 vCPU-minutes."]}}